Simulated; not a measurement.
{"series": "Reduction of Ti(IV) with 1 × fluoride, at a net charge of q, to Ti(III), with a proton for each electron", "what_changes": "the net charge q, by protons", "about": "These values are gathered from the members' own records, and the series may have further members that aren't given here. A pair of members is compared in the methods that have both. The methods disagree on it if two put it in opposite orders, each by more than any stated margin, and it's otherwise too close to tell if one is within that margin. Signs are counted likewise. A percentage is null where the mean size is within the margin. Agreement between methods doesn't show that they're right.", "quantities": [{"quantity": "standard potential against the hydrogen electrode, in V, with 12 outer waters", "methods_and_checks": ["Single points in def2-TZVPD and SMD water, with any CCSD(T) in a local approximation (DLPNO) and near its basis limit, on B3LYP-D4's structures and vibrations of the lowest forms that a learned potential proposed, at 25 °C. Any CCSD(T) has ωB97M-V's outer waters. All methods share their arrangements, which scatter by about 6 kJ/mol a solute, so small differences between members may be chance. Against 76 potentials that were measured, or follow from measured constants, ωB97M-V's values with 12 outer waters were 0.20 V off on average (34% of their mean size), with a mean error of +0.12. The other methods' average misses were: PBE0-D3(BJ) 0.19, r²SCAN-D4 0.31, CCSD(T) 0.08 (on 12). Between like-charged cases that differ only in the ion or the ligand, the 104 changes were off by 35% of their measured mean size, and 96% of the 83 of 0.2 V or more had the right sign. Within one oxidation state, the 46 changes were off by 14% of their measured mean size, and 100% of the 35 of 0.2 V or more had the right sign. The check of ωB97M-V, whose marks were 0.3 V, 50% and 85%, was passed."], "members": [{"member": "q = +2", "note": "[TiF(OH)(H₂O)₄]²⁺ + H⁺ + e⁻ ⇌ [TiF(H₂O)₅]²⁺. Its record lists a doubt.", "ωB97M-V": 0.46, "PBE0-D3(BJ)": 0.26, "r²SCAN-D4": -0.33}, {"member": "q = +1", "note": "[TiOF(H₂O)₄]⁺ + H⁺ + e⁻ ⇌ [TiF(OH)(H₂O)₄]⁺.", "ωB97M-V": 0.26, "PBE0-D3(BJ)": 0.12, "r²SCAN-D4": -0.37}, {"member": "q = 0", "note": "[TiF(OH)₃(H₂O)₂] + H⁺ + e⁻ ⇌ [TiF(OH)₂(H₂O)₃].", "ωB97M-V": 0.05, "PBE0-D3(BJ)": -0.1, "r²SCAN-D4": -0.68}, {"member": "q = −1", "note": "[TiF(OH)₄(H₂O)]⁻ + H⁺ + e⁻ ⇌ [TiF(OH)₃(H₂O)₂]⁻.", "ωB97M-V": -0.31, "PBE0-D3(BJ)": -0.43, "r²SCAN-D4": -0.98}, {"member": "q = −2", "note": "[TiOF(OH)₃]²⁻ + H⁺ + e⁻ ⇌ [TiF(OH)₄]²⁻.", "ωB97M-V": -0.5, "PBE0-D3(BJ)": -0.64, "r²SCAN-D4": -1.13}], "agreement": {"margin": 0.05, "all methods": {"on_each_member's_sign": {"agree": 2, "disagree": 2, "too_close_to_tell": 1}, "on_each_pair's_order": {"agree": 9, "disagree": 0, "too_close_to_tell": 1}}, "PBE0-D3(BJ) against ωB97M-V": {"on_each_member's_sign": {"agree": 4, "disagree": 0, "too_close_to_tell": 1}, "on_each_pair's_order": {"agree": 10, "disagree": 0}, "mean_difference": -0.15, "mean_absolute_difference_as_percent_of_the_mean_size": 47.5, "mean_absolute_difference_in_changes_between_members_as_percent_of_their_mean_size": 6.8}, "r²SCAN-D4 against ωB97M-V": {"on_each_member's_sign": {"agree": 2, "disagree": 2, "too_close_to_tell": 1}, "on_each_pair's_order": {"agree": 9, "disagree": 0, "too_close_to_tell": 1}, "mean_difference": -0.69, "mean_absolute_difference_as_percent_of_the_mean_size": 218.4, "mean_absolute_difference_in_changes_between_members_as_percent_of_their_mean_size": 16.9}}}, {"quantity": "standard potential against the hydrogen electrode, in V, with no outer waters", "methods_and_checks": ["Single points in def2-TZVPD and SMD water, with any CCSD(T) in a local approximation (DLPNO) and near its basis limit, on B3LYP-D4's structures and vibrations of the lowest forms that a learned potential proposed, at 25 °C. Each species' form was chosen by ωB97M-V, allowing for outer waters, and so needn't be its lowest without them, or in another method. Against 76 potentials that were measured, or follow from measured constants, ωB97M-V's values with no outer waters were 0.47 V off on average (83% of their mean size), with a mean error of +0.43. The other methods' average misses were: PBE0-D3(BJ) 0.36, r²SCAN-D4 0.27, LC-ωPBE-D3(BJ) 0.44, CCSD(T) 0.29 (on 12). Between like-charged cases that differ only in the ion or the ligand, the 104 changes were off by 29% of their measured mean size, and 99% of the 83 of 0.2 V or more had the right sign. Within one oxidation state, the 46 changes were off by 18% of their measured mean size, and 100% of the 35 of 0.2 V or more had the right sign. The check of ωB97M-V, whose marks were 0.3 V, 50% and 85%, was missed."], "members": [{"member": "q = +2", "note": "[TiF(OH)(H₂O)₄]²⁺ + H⁺ + e⁻ ⇌ [TiF(H₂O)₅]²⁺. Its record lists a doubt.", "ωB97M-V": 0.71, "PBE0-D3(BJ)": 0.57, "r²SCAN-D4": 0.01, "LC-ωPBE-D3(BJ)": 0.8}, {"member": "q = +1", "note": "[TiOF(H₂O)₄]⁺ + H⁺ + e⁻ ⇌ [TiF(OH)(H₂O)₄]⁺.", "ωB97M-V": 0.15, "PBE0-D3(BJ)": 0.02, "r²SCAN-D4": -0.44, "LC-ωPBE-D3(BJ)": 0.18}, {"member": "q = 0", "note": "[TiF(OH)₃(H₂O)₂] + H⁺ + e⁻ ⇌ [TiF(OH)₂(H₂O)₃].", "ωB97M-V": -0.28, "PBE0-D3(BJ)": -0.45, "r²SCAN-D4": -0.96, "LC-ωPBE-D3(BJ)": -0.2}, {"member": "q = −1", "note": "[TiF(OH)₄]⁻ + H₂O + H⁺ + e⁻ ⇌ [TiF(OH)₃(H₂O)₂]⁻.", "ωB97M-V": -0.55, "PBE0-D3(BJ)": -0.77, "r²SCAN-D4": -1.21, "LC-ωPBE-D3(BJ)": -0.51}, {"member": "q = −2", "note": "[TiOF(OH)₃]²⁻ + H⁺ + e⁻ ⇌ [TiF(OH)₄]²⁻.", "ωB97M-V": -0.62, "PBE0-D3(BJ)": -0.77, "r²SCAN-D4": -1.24, "LC-ωPBE-D3(BJ)": -0.56}], "agreement": {"margin": 0.05, "all methods": {"on_each_member's_sign": {"agree": 3, "disagree": 1, "too_close_to_tell": 1}, "on_each_pair's_order": {"agree": 9, "disagree": 0, "too_close_to_tell": 1}}, "PBE0-D3(BJ) against ωB97M-V": {"on_each_member's_sign": {"agree": 4, "disagree": 0, "too_close_to_tell": 1}, "on_each_pair's_order": {"agree": 9, "disagree": 0, "too_close_to_tell": 1}, "mean_difference": -0.162, "mean_absolute_difference_as_percent_of_the_mean_size": 35.1, "mean_absolute_difference_in_changes_between_members_as_percent_of_their_mean_size": 6.2}, "r²SCAN-D4 against ωB97M-V": {"on_each_member's_sign": {"agree": 3, "disagree": 1, "too_close_to_tell": 1}, "on_each_pair's_order": {"agree": 9, "disagree": 0, "too_close_to_tell": 1}, "mean_difference": -0.65, "mean_absolute_difference_as_percent_of_the_mean_size": 140.7, "mean_absolute_difference_in_changes_between_members_as_percent_of_their_mean_size": 8.3}, "LC-ωPBE-D3(BJ) against ωB97M-V": {"on_each_member's_sign": {"agree": 5, "disagree": 0}, "on_each_pair's_order": {"agree": 9, "disagree": 0, "too_close_to_tell": 1}, "mean_difference": 0.06, "mean_absolute_difference_as_percent_of_the_mean_size": 13.0, "mean_absolute_difference_in_changes_between_members_as_percent_of_their_mean_size": 4.8}}}]}